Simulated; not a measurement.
{"formula": "PtAs2", "space_group": "Pa-3", "property": "sound speeds, the Debye temperature, and rough estimates of the thermal conductivity", "method": {"name": "Christoffel's equation for sound, starting from the crystal as relaxed in OFR2", "program": "VASP 6.6.1", "run_in": "OFR2", "by_quantity": ["Debye temperature, longitudinal speed of sound, transverse speed of sound: OFR2, from the elastic constants"], "in_general": "The elastic constants, from strained cells in the ground state's own method, give the speeds and the Debye temperature. Cahill's model gives the conductivity of a glass, and Slack's formula a rough one for the crystal, with no scattering calculated and the anharmonicity guessed from Poisson's ratio. In our test on 51 measured crystals, with r²SCAN's elastic constants, Slack's was typically off by a factor of 2.6, either way. The ground state's own program gives the stresses. Our own scripts fit the elastic constants to them, and apply the published formulas."}, "values": {"longitudinal_sound_speed_of_a_polycrystal_in_km/s": 5.1, "shear_sound_speed_of_a_polycrystal_in_km/s": 2.97, "Debye_mean_of_the_sound_speeds_in_km/s": 3.28, "highest_sound_speed_in_any_direction_in_km/s": 5.48, "lowest_sound_speed_in_any_direction_in_km/s": 2.69, "acoustic_impedance_of_a_polycrystal_in_MRayl": 54.5, "Debye_temperature_from_the_elastic_constants_in_K": 373, "least_lattice_thermal_conductivity_at_300_K_by_Cahill's_model_in_W/(m_K)": 0.82, "lattice_thermal_conductivity_at_300_K_by_Slack's_formula_in_W/(m_K)": 14.9}, "structure": {"cell": {"a": 5.986}, "sites": [["Pt", "4a", 0, 0, 0], ["As", "8c", 0.3836, 0.3836, 0.3836]], "relaxed_in": "OFR2", "starting_structure": "a measured one from the Crystallography Open Database"}, "notes_on_the_results": {"notes": ["Sound, from the elastic constants by VASP's OFR2: in a polycrystal 5.10 km/s lengthwise and 2.97 in shear, from a bulk modulus of 152 GPa, a shear modulus of 94.3 GPa and a density of 10.68 g/cm³. Its acoustic impedance is 54.5 MRayl.", "The three waves' speeds in km/s are 5.48, 2.69 and 2.69 along a. Over all directions they range from 2.69 to 5.48.", "Debye temperature: 373 K, from a mean speed of 3.28 km/s, which is over the single crystal's directions and weights the slowest waves most.", "Cahill's model gives 0.82 W/(m K) at 300 K for the conductivity that its lattice would have as a glass, which is roughly the least that it could have.", "Slack's formula gives 15 W/(m K) at 300 K, for 12 atoms in the primitive cell and a Grüneisen parameter of 1.47, which is only guessed from Poisson's ratio, 0.24. No scattering of phonons was calculated."]}, "run_times": {"this_calculation": ["The learned potential PET-OMat, finite-difference Hessian to precondition DFT's relaxation, 2 runs (12 atoms): 8 s each on 4 vCPUs (Intel Xeon).", "VASP, OFR2 relaxation in a fixed cell for the elastic constants, 2 runs (12 atoms, 10×10×10 k-mesh, 3 steps): 20 to 33 min each on 32 vCPUs.", "Together these used 28 vCPU-hours."]}}